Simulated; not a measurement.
{"formula": "LiPbLaCl6", "space_group": "P-31c", "property": "electric field gradients and quadrupole couplings", "method": {"name": "r²SCAN+rVV10", "program": "dft", "known_error": "In our tests on 74 crystals, 83 quadrupole couplings of various elements lay typically 10% from the measured ones, and within 25% four times in five, though small ones can be far off."}, "notes": ["The gradients are for atoms at rest. Vzz is the tensor's principal value of largest size. A coupling is the size of eQVzz/h, for the isotope's tabulated quadrupole moment Q (Stone, IAEA, INDC(NDS)-0833, 2021).", "Spin–orbit coupling is left out, which can move the gradients at and beside Pb. In our tests it moved some heavy elements' by next to nothing, and Bi's in Bi₂Se₃ by over half.", "We haven't compared a gradient at Pb with measurement, so the known error doesn't cover it.", "The remaining notes are on the crystal's structure and ground state.", "Without spin–orbit coupling, the gap in r²SCAN+rVV10 of a halide of Tl or Pb is typically about 10% too narrow.", "With spin–orbit coupling a gap in r²SCAN+rVV10 is usually too narrow, so it needn't be nearer the real one than the gap without."], "values": {"sites": {"Li": {"Vzz_1e21_V_per_m2": -0.019, "asymmetry": 0.0, "isotope": "7Li", "quadrupole_coupling_size_MHz": 0.019, "highest_NQR_line_MHz": 0.009}, "Pb": {"Vzz_1e21_V_per_m2": 0.99, "asymmetry": 0.0}, "La": {"Vzz_1e21_V_per_m2": 4.47, "asymmetry": 0.0, "isotope": "139La", "quadrupole_coupling_size_MHz": 22.3, "highest_NQR_line_MHz": 4.78}, "Cl": {"Vzz_1e21_V_per_m2": 5.6, "asymmetry": 0.69, "Vzz_axis": "at 50° to its shortest bond (to Li)", "isotope": "35Cl", "quadrupole_coupling_size_MHz": 11.1, "highest_NQR_line_MHz": 5.96}}}, "structure": {"cell": {"a": 6.845, "c": 12.384}, "sites": [["Li", "2c", "1/3", "2/3", 0.25], ["Pb", "2b", 0, 0, 0], ["La", "2d", "2/3", "1/3", 0.25], ["Cl", "12i", 0.0244, 0.3632, 0.1291]], "relaxed_in": "r²SCAN+rVV10", "starting_structure": "a calculated one from the Alexandria database"}, "ground_state": {"method": "r²SCAN+rVV10", "program": "dft", "energy_above_hull_meV_per_atom": 90, "magnetic_order": "none"}, "notes_on_the_results": {"notes": ["By Löwdin's projections, Cl's p orbital along the axis of Vzz holds 1.76 electrons, and the two across it 1.88 each on average. These counts move charge from anions to cations, so they compare only between sites with like neighbours, and to about 0.03 electron. In our tests an imbalance of under 0.2 electron followed the gradient poorly."]}, "run_times": {"this_property": ["r²SCAN+rVV10 single point with electric field gradients (18 atoms, 75 k-points): 32 s on 4 vCPUs (Intel Xeon).", "r²SCAN+rVV10 single point (18 atoms, 75 k-points): 41 s on 4 vCPUs (Intel Xeon).", "Together these used 4.9 vCPU-minutes."]}}